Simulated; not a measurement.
{"molecule": "SiMe3(OPh)", "what": "The cross section and rate for the ionisation of trimethyl(phenoxy)silane by electrons, with its polarisability, in the gas", "formula": "C9H14OSi", "ligands": {"Me": "methyl", "OPh": "phenoxo"}, "about": "Each species is calculated as one molecule in vacuum, in its lowest form found. Molecules are chosen to fill series, and some have never been made.", "series": ["The ions of MMe3(OPh), in the gas", "The ions of Si(OPh)X3, in the gas", "The ions of SiMe3X, in the gas"], "method": {"structure": "The lowest form found of the neutral, a singlet, from starts that the learned potential OrbMol-v2 proposed. It was relaxed in ωB97X-D3(BJ), in PySCF.", "cross_section": "The binary-encounter-Bethe (BEB) model of Kim and Rudd (Phys. Rev. A 50, 3954), a formula with no fitted constant, on the binding and kinetic energies of Hartree–Fock orbitals from PySCF 2.15.1. Those are in def2-TZVP. The level with the largest share (98%) of the orbital that ωB97X-D3(BJ)'s ion lacks is moved to ωB97M-V's vertical ionisation energy, as is any that lies above that, and the others keep Hartree–Fock's energies, which are often too deep. The rates depend strongly on those levels, so they're rougher than the peak. It's the total over all the ions that a collision gives, but leaves out excitation followed by autoionisation. Orbitals of like energies are listed together. Atoms beyond Ne have that basis uncontracted, and SBKJC core potentials, after Huo and Kim (Chem. Phys. Lett. 319, 576). Ionisation from those cores is left out.", "on_G₀W₀'s_levels": "The same sum, on ωB97X-D3(BJ)'s orbitals in that basis, with their binding energies from PySCF's G₀W₀ (density-fitted, by analytic continuation), and with no level moved. Each estimates a band of the photoelectron spectrum, without spin–orbit coupling, though beyond about 20 eV a real band often breaks up into satellites. Levels that DFT puts deeper than 40 eV only keep DFT's energies, and are marked so. A level's make-up is Löwdin's, in the free atoms' orbitals.", "dipole_and_polarisability": "ωB97M-V without its VV10 term, in PySCF, with all electrons in x2c-TZVPPall and diffuse functions. The polarisability is the electronic part alone, from the dipole in small static fields."}, "checks_against_measurements": ["On 13 measured peak cross sections of main-group molecules (etchants, CO2 and halides of Si, Ga, Ge and Sn), BEB on Hartree–Fock's levels is off by a mean of 1.54 Å² (20.6%), and it misses the limits that were set beforehand (20% in values, 50% in their differences, and 85% of those with the right sign). Its mean signed error is -9.8%, and its largest is 3.71 Å². Its differences between related molecules are 38% off, and 10 of the 11 that are clearly not zero have the right sign. On those 13, BEB on G₀W₀'s levels is off by 22.7%, and misses the limits too. On 7 more (alcohols, oxides of nitrogen and C2H2), which are too few to judge, the two are off by 12.5% and 20.6%, or 16.1% and 19.5% with a rough value for SiMe4.", "The rates, and the cross sections away from the peak, aren't checked.", "On 240 measured photoelectron bands up to 20 eV, of 50 small closed-shell molecules with no metal (matched in order), G₀W₀ is off by a mean of 0.24 eV (1.6%) and at most 1.0 eV, which passes the limit of 3% that was set beforehand. On 58 measured first bands of closed shells, many with heavy atoms, G₀W₀ is off by a mean of 0.15 eV (1.3%) and at most 0.5 eV, which passes the limit of 3% that was set beforehand. Radicals' aren't checked.", "On 16 measured polarisabilities (of hydrides, halides, three metallocenes and OsO4), ωB97M-V is off by a mean of 0.31 Å³ (3.6%), which passes the limit of 6% that was set beforehand, as do its trends. It had no case like this one, so this counts as unchecked."], "vertical_ionisation_energy_eV": {"ωB97M-V": 8.5, "PBE0-D3(BJ)": 8.41, "r²SCAN-D4": 8.32, "B2GP-PLYP-D3(BJ)": 8.57}, "Hartree–Fock_orbitals_[binding_eV,kinetic_eV,electrons]": [[8.7, 33.1, 2, "moved to the ionisation energy"], [9.2, 28.0, 2], [11.5, 37.2, 2], [11.8, 30.9, 2], [12.9, 42.8, 2], [13.2, 30.2, 2], [13.9, 38.8, 2], [14.2, 42.1, 2], [14.4, 26.7, 2], [14.7, 28.7, 6], [15.3, 25.8, 4], [15.9, 24.7, 2], [15.9, 32.0, 2], [16.3, 37.8, 2], [17.2, 38.4, 2], [17.6, 41.0, 2], [18.4, 32.8, 2], [19.7, 36.6, 2], [22.3, 43.6, 2], [22.6, 38.9, 2], [25.1, 33.0, 4], [26.3, 30.5, 2], [27.4, 43.3, 4], [31.1, 40.7, 2], [37.3, 68.3, 2], [305.6, 435.9, 18], [559.3, 794.3, 2]], "BEB_cross_section_Å²": {"10 eV": 0.424, "12 eV": 1.22, "15 eV": 3.12, "20 eV": 8.36, "30 eV": 16.4, "50 eV": 23.3, "70 eV": 24.9, "100 eV": 24.3, "200 eV": 19.4, "500 eV": 11.4, "1000 eV": 6.9}, "its_peak": {"eV": 76, "Å²": 24.9}, "BEB_rate_coefficient_for_Maxwellian_electrons_m³_per_s": {"kT = 2 eV": {"value": 6.8e-16, "with_the_methods'_highest_and_lowest_ionisation_energies": [6.7e-16, 7.2e-16]}, "kT = 3 eV": {"value": 5e-15, "with_the_methods'_highest_and_lowest_ionisation_energies": [4.9e-15, 5.1e-15]}, "kT = 5 eV": {"value": 3.1e-14, "with_the_methods'_highest_and_lowest_ionisation_energies": [3.1e-14, 3.2e-14]}, "kT = 10 eV": {"value": 1.7e-13, "with_the_methods'_highest_and_lowest_ionisation_energies": [1.6e-13, 1.7e-13]}}, "on_G₀W₀'s_levels": {"G₀W₀_levels_[binding_eV,kinetic_eV,electrons,make-up]": [[8.6, 37.5, 2, "83% C 2p"], [9.2, 30.1, 2, "98% C 2p"], [10.4, 46.2, 2, "48% C 2p, 36% O 2p"], [11.0, 32.0, 2, "69% C 2p"], [11.6, 39.7, 2, "54% C 2p"], [12.1, 36.1, 2, "65% C 2p, 26% O 2p"], [12.7, 41.0, 4, "58% C 2p, 23% H 1s"], [13.7, 28.4, 6, "61% C 2p, 31% H 1s"], [13.9, 27.5, 2, "60% C 2p, 35% H 1s"], [14.4, 26.0, 4, "59% C 2p, 32% H 1s"], [14.6, 33.1, 4, "64% C 2p, 21% H 1s"], [14.8, 28.0, 2, "59% C 2p, 23% H 1s"], [15.4, 36.3, 2, "40% C 2p, 22% H 1s"], [15.5, 40.4, 2, "81% C 2p"], [16.6, 33.9, 2, "48% C 2p, 25% H 1s"], [17.8, 35.5, 2, "46% C 2p, 24% O 2p"], [19.5, 44.5, 2, "40% C 2p, 26% C 2s"], [19.8, 39.5, 2, "52% C 2p, 29% C 2s"], [22.2, 33.9, 4, "51% C 2s, 37% H 1s"], [22.9, 33.3, 2, "49% C 2s, 29% H 1s"], [23.4, 43.0, 4, "55% C 2s, 25% C 2p"], [26.2, 41.5, 2, "66% C 2s, 21% C 2p"], [31.7, 68.2, 2, "61% O 2s"], [279.6, 435.4, 18, "99% C 1s", "DFT's"], [522.9, 793.8, 2, "100% O 1s", "DFT's"]], "BEB_cross_section_Å²": {"10 eV": 0.366, "12 eV": 1.34, "15 eV": 4.06, "20 eV": 10.4, "30 eV": 19.5, "50 eV": 26.9, "70 eV": 28.3, "100 eV": 27.5, "200 eV": 21.6, "500 eV": 12.6, "1000 eV": 7.63}, "its_peak": {"eV": 72, "Å²": 28.3}, "BEB_rate_coefficient_for_Maxwellian_electrons_m³_per_s": {"kT = 2 eV": 7.8e-16, "kT = 3 eV": 6e-15, "kT = 5 eV": 3.8e-14, "kT = 10 eV": 2e-13}, "agreement": "Its first level, at 8.63 eV, is 1% above ωB97M-V's vertical ionisation energy. Its peak is 14% above that on Hartree–Fock's levels, and its rate at kT = 3 eV is 20% above theirs."}, "in_ωB97M-V": {"dipole_moment_D": 1.2, "mean_polarisability_Å³": 20.0}, "atoms_in_ωB97X-D3(BJ)_Å": "Si 0.000 0.000 0.000; C 1.237 -1.049 -0.923; H 0.720 -1.779 -1.566; H 1.879 -1.609 -0.225; H 1.886 -0.431 -1.564; C -1.069 -1.088 1.074; H -0.460 -1.648 1.801; H -1.617 -1.819 0.458; H -1.809 -0.494 1.634; C -1.021 1.035 -1.159; H -1.728 1.668 -0.600; H -1.602 0.397 -1.844; H -0.380 1.694 -1.766; C 3.029 0.551 1.687; C 3.900 0.188 2.715; C 3.424 0.000 4.014; C 2.065 0.181 4.281; C 1.186 0.544 3.260; C 1.668 0.727 1.959; O 0.812 1.105 0.959; H 3.389 0.708 0.668; H 4.964 0.053 2.496; H 4.111 -0.283 4.817; H 1.683 0.040 5.297; H 0.122 0.695 3.457", "run_times": ["ωB97X-D3(BJ) relaxations of a neutral species, with its vibrations, and its single points in four functionals and with spin–orbit coupling, and its ions at that structure, its Hartree–Fock orbitals and its dipole in small fields, in PySCF (25 atoms): 754 s on 16 vCPUs (AMD EPYC).", "ωB97X-D3(BJ) single points of a neutral and its cation, with the neutral's Hartree–Fock orbitals and G0W0 levels, in PySCF (25 atoms): 309 s on 16 vCPUs (Intel Xeon)."]}